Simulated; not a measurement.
{"formula": "ZrNi6Zn6", "space_group": "Immm", "property": "relaxed structure and formation energy", "method": {"name": "r²SCAN", "program": "dft", "known_error": "On alloys and other crystals with few anions or none in our tests, it missed measured formation enthalpies by 0.05 eV per atom and volumes by 1.5% on average. Its competing phases and elements may have used any of our builds. Put on one zero, their energies agreed within 0.13 meV per atom in nine of ten, but about one magnetic run in fifty ended in another state."}, "notes": ["A learned potential took the relaxation's first steps, and DFT finished it. No distortion of lower symmetry was looked for, except any that an order of spins or orbitals brings, so the crystal may be unstable against one.", "The hull is built from a list of measured and predicted phases of these elements, in the same method. Most of those were relaxed by a learned potential and then loosely by DFT, which in a few left the potential's cell as it was.", "In our tests the cohesive energies of 22 transition metals missed by 0.4 eV per atom on average, and a compound carries its elements' errors in proportion.", "The states at the Fermi level are averaged over about 0.1 eV.", "A label such as Ni1 counts that element's sites, in the structure's order.", "The formation energy is relative to ω-Zr (lower in r²SCAN than its usual form), ferromagnetic fcc Ni and hcp Zn.", "Our list of phases has no other structure of this formula, so none was compared."], "structure": {"cell": {"a": 4.838, "b": 8.149, "c": 8.405}, "sites": [["Zr", "2a", 0, 0, 0], ["Ni", "4h", 0, 0.2753, 0.5], ["Ni", "8k", 0.25, 0.25, 0.25], ["Zn", "4g", 0, 0.3402, 0], ["Zn", "4i", 0, 0, 0.349], ["Zn", "4j", 0.5, 0, 0.1988]], "relaxed_in": "r²SCAN", "before_relaxation": {"source": "a calculated one from the Alexandria database", "space_group": "Immm", "cell": {"a": 4.904, "b": 8.261, "c": 8.522}, "sites": [["Zr", "2a", 0, 0, 0], ["Ni", "4h", 0, 0.2745, 0.5], ["Ni", "8k", 0.25, 0.25, 0.25], ["Zn", "4g", 0, 0.3395, 0], ["Zn", "4i", 0, 0, 0.348], ["Zn", "4j", 0.5, 0, 0.1967]]}}, "values": {"formation_energy_eV_per_atom": -0.254, "energy_above_hull_meV_per_atom": 52, "cohesive_energy_eV_per_atom": 3.52, "band_gap_eV": 0.0, "states_at_fermi_level_per_eV_per_atom": 0.48, "unenhanced_sommerfeld_coefficient_mJ_per_K2_per_mol_of_atoms": 1.14, "density_g_per_cm3": 8.38, "volume_Å3_per_atom": 12.74, "magnetic_order": "none", "dimensions_of_bonding": 3, "is_polar": false, "nearest_neighbours_Å": {"Ni–Zn": 2.41, "Ni–Ni": 2.42, "Zr–Zn": 2.77}, "neighbours": {"Zr": "8 Zn (2 at 2.77, 2 at 2.93 and 4 at 2.94 Å) and 12 Ni (4 at 3.03 and 8 at 3.17 Å)", "Ni1": "4 Ni at 2.43 Å, 6 Zn (2 at 2.48, 2 at 2.58 and 2 at 2.60 Å) and 2 Zr at 3.03 Å [distorted icosahedron]", "Ni2": "6 Zn (2 at 2.41, 2 at 2.51 and 2 at 2.53 Å), 4 Ni (2 at 2.42 and 2 at 2.43 Å) and 2 Zr at 3.17 Å [icosahedron]", "Zn1": "6 Ni (4 at 2.53 and 2 at 2.60 Å), 7 Zn (1 at 2.60, 2 at 2.85 and 4 at 3.03 Å) and 1 Zr at 2.77 Å", "Zn2": "6 Ni (4 at 2.51 and 2 at 2.58 Å), 7 Zn (1 at 2.54, 2 at 2.73 and 4 at 3.03 Å) and 1 Zr at 2.93 Å", "Zn3": "6 Ni (4 at 2.41 and 2 at 2.48 Å), 4 Zn (2 at 2.73 and 2 at 2.85 Å) and 2 Zr at 2.94 Å"}, "lowest_mixture_of_other_formulas": [{"formula": "NiZn", "space_group": "P4/mmm", "share_of_atoms": 0.538, "formation_energy_eV_per_atom": -0.254, "structure_is_from": "the Materials Project"}, {"formula": "ZrNi2Zn3", "space_group": "P6/mmm", "share_of_atoms": 0.346, "formation_energy_eV_per_atom": -0.357, "structure_is_from": "Alexandria"}, {"formula": "ZrNi4Zn", "space_group": "F-43m", "share_of_atoms": 0.115, "formation_energy_eV_per_atom": -0.399, "structure_is_from": "the Materials Project"}], "energy_above_that_mixture_meV_per_atom": 52}, "notes_on_the_results": {"notes": ["No lower state came from starting with parallel or opposed spins."]}, "run_times": {"relaxation_and_ground_state": ["The learned potential PET-OMat, first guess at the structure, which DFT may not use (13 atoms): 9 s on 4 vCPUs (Intel Xeon).", "r²SCAN single point, 6 runs (13 atoms): from 11 s (180 k-points, light settings) to 19 s (180 k-points, spin-polarised, light settings) on 4 vCPUs (AMD EPYC), summing to 87 s.", "r²SCAN single point, 5 runs: from 9 s (13 atoms, 540 k-points) to 19 s (13 atoms, 180 k-points, spin-polarised, light settings) on 16 vCPUs (AMD EPYC), summing to 73 s.", "r²SCAN relaxation (13 atoms, 256 k-points, 6 steps): 11 s on 16 vCPUs (AMD EPYC).", "r²SCAN single point with band energies (13 atoms, 288 k-points, bands at 224 k-points): 19 s on 16 vCPUs (AMD EPYC).", "Together these used 34 vCPU-minutes."]}}